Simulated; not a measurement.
{"formula": "HfRh3B", "space_group": "Pm-3m", "property": "Seebeck coefficient against doping and temperature", "of": {"carriers": "electrons"}, "method": {"name": "Boltzmann equation at a constant relaxation time, on HSE06's bands with spin–orbit coupling", "program": "The DFT code and BoltzTraP2 26.3.1", "known_error": "In our tests on five undoped semimetals at 300 K, it had the wrong sign in two, and missed the measured coefficients by 8 to 79 μV/K, while it gave another, Fe₂VAl, a false gap of about 1 eV. In later tests with the DFT code on ScAs and WSi₂, whose bands overlap by over 1 eV, it had the right signs, and missed their small coefficients by up to 7 μV/K. In our tests on 16 doped crystals with gaps under 1 eV in r²SCAN, it missed 66 measured coefficients by 20 μV/K in the median, and nine in ten by under 70. Our tests had bands that were fitted to HSE06's levels at fewer k-points."}, "notes": ["The undoped values hang on the gap, and the coefficient above all on the assumption that electrons and holes have the same relaxation time.", "Each mass is that of one parabolic band with as many electrons and the same conductivity or Seebeck coefficient. Those are of the electrons alone, and count the undoped crystal's own among them.", "While one sign of carrier conducts, the coefficient depends on how the relaxation time changes with energy, and not on its length. The second set of values has scattering in proportion to the density of states, which in doped crystals missed measurements by more, nearly always falling short, and sometimes had the wrong sign.", "Doping only moves the Fermi level in the static crystal's bands, which is crude at 10²¹ per cm³. Phonon drag and polarons are left out, and whether the crystal can be so doped or so heated isn't calculated."], "caution": "Some of these results are doubtful; see the notes after them.", "structure": {"cell": {"a": 4.096}, "sites": [["Hf", "1a", 0, 0, 0], ["Rh", "3c", 0, 0.5, 0.5], ["B", "1b", 0.5, 0.5, 0.5]], "relaxed_in": "r²SCAN", "starting_structure": "a calculated one from the Materials Project"}, "values": {"net_doping_per_cm3": [1e+18, 1e+19, 1e+20, 1e+21], "seebeck_coefficient_microvolt_per_K": {"300 K": [-42, -151, -51, null], "600 K": [-29, -54, -95, null], "900 K": [-35, -44, -97, null]}, "seebeck_coefficient_with_scattering_by_density_of_states_microvolt_per_K": {"300 K": [-229, -173, -29, null], "600 K": [-144, -136, -56, null], "900 K": [-108, -105, -68, null]}, "conductivity_over_relaxation_time_1e18_per_ohm_m_s": {"300 K": [0.7, 1.2, 11, null], "600 K": [4.2, 4.4, 11, null], "900 K": [9.1, 9.3, 13, null]}, "undoped_seebeck_coefficient_microvolt_per_K": {"300 K": -15, "600 K": -26, "900 K": -34}, "undoped_seebeck_coefficient_with_scattering_by_density_of_states_microvolt_per_K": {"300 K": -234, "600 K": -145, "900 K": -108}, "undoped_conductivity_over_relaxation_time_1e18_per_ohm_m_s": {"300 K": 0.67, "600 K": 4.1, "900 K": 9.1}, "undoped_carriers_of_each_sign_per_cm3": {"300 K": 4.6e+18, "600 K": 2.8e+19, "900 K": 6.7e+19}, "fermi_level_above_the_conduction_band_bottom_eV": {"300 K": [-0.01, 0.02, 0.18, null], "600 K": [0.04, 0.05, 0.17, null], "900 K": [0.09, 0.1, 0.17, null]}, "conductivity_mass_in_electron_masses": {"300 K": [0.29, 0.28, 0.26, null], "600 K": [0.26, 0.26, 0.27, null], "900 K": [0.28, 0.28, 0.28, null]}, "seebeck_mass_in_electron_masses": {"300 K": [0.48, 0.46, 0.37, null], "600 K": [0.41, 0.41, 0.4, null], "900 K": [0.42, 0.42, 0.43, null]}, "highest_power_factor_over_relaxation_time_1e10_W_per_m_K2_s": {"300 K": 4.3, "600 K": 12, "900 K": 23}, "doping_at_that_power_factor_per_cm3": {"300 K": 3e+19, "600 K": 4e+20, "900 K": 4e+20}, "seebeck_coefficient_at_that_power_factor_microvolt_per_K": {"300 K": -119, "600 K": -60, "900 K": -81}, "with_a_coefficient_of_at_least_100_microvolt_per_K": {"highest_power_factor_over_relaxation_time_1e10_W_per_m_K2_s": {"600 K": 9.2, "900 K": 19}, "doping_at_that_power_factor_per_cm3": {"600 K": 8e+19, "900 K": 2e+20}, "seebeck_coefficient_at_that_power_factor_microvolt_per_K": {"600 K": -101, "900 K": -100}}, "gap_of_these_bands_eV": 0.11}, "ground_state": {"method": "r²SCAN", "program": "dft", "energy_above_hull_meV_per_atom": 43, "magnetic_order": "none"}, "notes_on_the_results": {"notes": ["HSE06's levels were calculated at every k-point. A rough fit to them, from r²SCAN's bands, served only to choose the first of those k-points.", "The bands have a gap of 0.11 eV, against a gap of 0.05 eV in r²SCAN with spin–orbit coupling. A narrow gap or an overlap can change much with the method, and these results with it. HSE06 was made self-consistent on a thin k-mesh, which can widen a narrow gap by about 0.05 eV.", "Within 0.3 eV of their bottom, the conduction bands have minima at Γ (one valley, shared by 2 bands).", "The sums count the calculated bands' states within 1.2 eV of the band edges, with BoltzTraP2's limit on the Fermi function's argument (fd._FD_XMAX) set to 60. For the second set, our script finds the mean squared velocity at each energy in bins of 0.005 meV, on up to eight randomly shifted k-meshes.", "BoltzTraP2 interpolated the bands from 197 k-points that symmetry leaves distinct, and misses further points near the edges by about 1 meV. As a check, the sums were repeated with those further points in the interpolation, and on a coarser mesh of the interpolated bands, each time with other random shifts. That changes the given tables of Seebeck coefficients and conductivities by 1% or less, with a coefficient's size taken as at least 86 μV/K and at most 500.", "If the real crystal has a gap, even HSE06 may leave it too narrow or closed, since the structure was relaxed without one, which can move the bonds that set it.", "The undoped crystal's own electrons and holes change the coefficient by 10 μV/K or more up to 10¹⁹ per cm³ at 300 K, up to 10¹⁹ at 600 K and up to 10²⁰ at 900 K, and the second set's often at heavier doping and lower temperature too. Those values hang on the gap, and on giving electrons and holes the same relaxation time.", "A null Seebeck coefficient at one doping is where the Fermi level would lie over 0.5 eV beyond the gap, which wasn't calculated.", "The highest power factor is sought among the dopings of 10¹⁷ to 10²¹ per cm³ that give the coefficient the carriers' own sign, and leave the Fermi level within 0.5 eV of the gap. At 600 and 900 K its coefficient is under 100 μV/K in size, so the carriers' own conduction of heat would leave a poor thermoelectric.", "The remaining notes are on the crystal's structure and ground state.", "The ground state's bands, in r²SCAN, touch or overlap only slightly, and that functional can close a real gap."]}, "run_times": {"this_property": ["r²SCAN+SOC single point with band energies, 6 runs (5 atoms, 686 k-points): from 11 s (bands at 5 k-points) to 24 s (bands at 61 k-points) on 4 vCPUs (AMD EPYC), summing to 92 s.", "r²SCAN+SOC single point with band energies, 2 runs (5 atoms, 686 k-points): 12 s (bands at 77 k-points) and 15 s (bands at 119 k-points) on 16 vCPUs (AMD EPYC).", "Gaussian-process model of a hybrid's correction to the bands, 5 runs: 1 to 2 s each on 4 vCPUs, summing to 8 s.", "HSE06+SOC single point with band energies, 3 runs (5 atoms, 54 k-points, light settings): from 44 s (bands at 20 k-points) to 3.6 min (bands at 296 k-points) on 16 vCPUs, summing to 5.1 min.", "HSE06+SOC single point with band energies, 2 runs (5 atoms, 54 k-points, bands at 20 k-points, light settings): 24 to 25 s each on 16 vCPUs (AMD EPYC).", "BoltzTraP2, band interpolation and Boltzmann transport, 3 runs (5 atoms, 6 bands): from 18 s to 59 s (both of those: 197 irreducible k-points) on 4 vCPUs (AMD EPYC), summing to 96 s.", "BoltzTraP2, band interpolation and search for valleys (5 atoms, 6 bands, 197 irreducible k-points): 8 s on 4 vCPUs (AMD EPYC).", "Together these used 1.9 vCPU-hours."]}}